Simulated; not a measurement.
{"formula": "K2USn2S6", "space_group": "C2/m", "property": "band gap", "method": {"name": "HSE06, without phonons or spin–orbit coupling, but for the values that name the coupling", "program": "dft", "known_error": "In our three tests on gaps that end in an empty f level, HSE06 without spin–orbit coupling lay 0 to 1.1 eV above the measured optical gap."}, "notes": ["The change that spin–orbit coupling makes to the gap is from HSE06 made self-consistent with it.", "Coordinates of k are in the reciprocal axes of the conventional cell.", "The remaining notes are on the crystal's structure and ground state.", "The ground state's two gaps alone don't show whether spin–orbit coupling has inverted the bands."], "values": {"band_gap_eV": 1.42, "gap_type": "indirect", "valence_top_at": "zone-boundary point k = (0, 0, 0.5)", "conduction_bottom_at": "zone-boundary point k = (0.5, 0.5, 0)", "least_direct_gap_eV": 1.49, "least_direct_gap_at": "zone-boundary point k = (0.5, 0.5, 0)", "band_gap_with_spin_orbit_eV": 1.15, "least_direct_gap_with_spin_orbit_eV": 1.21}, "structure": {"cell": {"a": 7.14, "b": 12.113, "c": 7.594, "beta": 109.16}, "sites": [["K", "4g", 0, 0.1767, 0], ["U", "2c", 0, 0, 0.5], ["Sn", "4h", 0, 0.331, 0.5], ["S", "4i", 0.2286, 0, 0.3033], ["S", "8j", 0.2217, 0.1549, 0.6976]], "relaxed_in": "r²SCAN+rVV10", "starting_structure": "a calculated one from the Alexandria database"}, "ground_state": {"method": "r²SCAN+rVV10", "program": "dft", "energy_above_hull_meV_per_atom": 70, "band_gap_eV": 0.63, "band_gap_with_spin_orbit_eV": 0.42, "magnetic_order": "none"}, "run_times": {"this_property": ["HSE06 single point with band energies, 3 runs (11 atoms): from 56 s (18 k-points, bands at 4 k-points) to 4.0 min (63 k-points, bands at 5 k-points) on 16 vCPUs, summing to 6.0 min.", "HSE06+SOC single point with band energies (11 atoms, 36 k-points, bands at 1 k-point): 15 min on 16 vCPUs (Intel Xeon).", "Together these used 5.5 vCPU-hours."]}}